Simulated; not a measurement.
{"material": "amorphous Si₈₈Al₁₂ oxynitride with 37% N", "nominal_atomic_percent": {"Al": 4.55, "N": 22.97, "O": 39.11, "Si": 33.37}, "how_its_cells_were_made": "The learned potential PET-MAD-S 1.6 cooled 6 melts of about 100 atoms (starting temperature 4100 to 4500 K) at 90 to 99 K/ps, with its pressure corrected to DFT's, to 45% of their starting temperature, and then to 300 K in a few ps. VASP, in r²SCAN+rVV10 without spin, then relaxed each glass's atoms and volume at 0 K. Springs kept the hot anions from pairing. So fast a quench leaves more disorder than a real glass has, and the composition may really crystallise or unmix.", "cell": "Number 4 of 6. One cell's values scatter about the glass's.", "atoms_in_the_cell": {"Al": 4, "N": 24, "O": 40, "Si": 35}, "structure": {"method": "A learned potential's quench, last relaxed in r²SCAN+rVV10 by our DFT code.", "cubic_cell_side_angstrom": 10.954, "positions_angstrom": {"Al": [[8.0, 6.24, 4.36], [5.16, 3.64, 8.41], [8.82, 10.3, 0.86], [5.88, 9.45, 10.34]], "N": [[4.28, 1.95, 8.23], [6.42, 1.7, 5.93], [7.36, 1.77, 8.75], [1.2, 0.72, 4.55], [8.85, 2.38, 6.94], [2.66, 9.9, 3.12], [3.9, 0.76, 5.36], [10.73, 10.66, 6.75], [7.89, 10.52, 6.97], [1.15, 5.52, 2.03], [3.03, 5.05, 0.51], [1.54, 1.02, 1.53], [4.04, 8.89, 10.39], [5.59, 4.06, 10.19], [1.46, 9.47, 0.47], [6.67, 4.01, 7.37], [5.92, 8.7, 1.14], [9.63, 9.91, 4.68], [6.98, 7.7, 3.82], [9.24, 5.61, 3.2], [3.49, 7.38, 2.03], [1.2, 9.43, 8.96], [3.67, 4.78, 8.64], [7.97, 3.98, 1.21]], "O": [[7.9, 3.75, 4.85], [2.21, 7.34, 4.33], [1.51, 3.05, 0.37], [4.46, 8.48, 4.47], [9.82, 1.78, 4.67], [6.99, 2.06, 0.4], [3.25, 2.65, 2.74], [1.83, 8.74, 6.49], [9.83, 6.24, 0.93], [8.74, 0.9, 1.72], [10.74, 7.82, 3.02], [10.3, 4.35, 5.78], [7.31, 6.52, 1.47], [3.91, 2.04, 0.2], [6.64, 8.83, 8.9], [10.1, 2.7, 0.7], [0.04, 6.95, 5.64], [10.28, 5.98, 7.92], [5.39, 0.32, 10.01], [8.45, 6.19, 5.98], [5.3, 3.98, 4.82], [7.49, 10.57, 10.69], [6.28, 8.46, 6.33], [10.91, 0.63, 10.33], [8.49, 9.04, 2.15], [4.95, 6.52, 10.76], [9.23, 3.97, 9.08], [0.38, 5.15, 10.25], [9.74, 9.35, 10.69], [2.81, 0.23, 9.83], [8.86, 8.38, 7.18], [5.48, 3.91, 1.96], [2.24, 0.41, 7.28], [6.16, 10.38, 4.38], [0.98, 3.98, 8.11], [5.44, 1.9, 3.46], [3.7, 4.95, 3.3], [2.2, 5.91, 6.63], [10.75, 10.23, 2.31], [2.79, 3.16, 6.53]], "Si": [[4.23, 5.16, 10.22], [1.42, 10.31, 1.94], [2.66, 0.13, 4.4], [8.05, 3.29, 8.16], [1.26, 10.05, 7.36], [9.98, 5.89, 6.33], [9.34, 9.74, 6.41], [1.63, 7.23, 5.85], [6.89, 0.98, 10.1], [5.53, 0.9, 4.72], [6.34, 3.69, 0.66], [9.87, 9.17, 3.19], [2.57, 9.59, 10.12], [2.76, 2.18, 1.32], [9.31, 3.09, 5.48], [3.23, 8.27, 3.46], [0.41, 1.72, 0.46], [6.01, 8.78, 4.76], [6.53, 3.43, 5.74], [7.59, 1.18, 7.07], [8.58, 2.39, 1.17], [1.38, 4.77, 0.47], [8.55, 5.51, 1.64], [2.43, 4.5, 7.48], [0.21, 9.89, 10.28], [7.07, 8.0, 2.13], [10.68, 4.73, 8.83], [4.5, 7.82, 0.67], [7.3, 8.97, 7.48], [10.62, 6.31, 2.41], [4.64, 3.49, 3.32], [2.93, 5.74, 2.14], [4.02, 1.23, 9.72], [3.28, 1.6, 6.86], [10.67, 0.42, 5.09]]}}, "density": {"method": "The volume that VASP's r²SCAN+rVV10 gave after the learned potential's quench.", "known_error": "It was 4% from the measured density (root mean square) in 45 oxide glasses and dense films.", "g_per_cm3": 2.61}, "thermal_conductivity": {"method": "Calculated by the harmonic theory of Allen and Feldman, in r²SCAN+rVV10 without spin, by our plane-wave PAW DFT code. That relaxed the cell's atoms again at its volume, to 0.003 eV/Å, and found its force constants by perturbation theory, at 500 eV and Γ. They were interpolated to 4×4×4 wavevectors, with the long-ranged forces of the Born charges. A mode's diffusivity sums its couplings to the others by the heat flux, and we gave that sum's delta function a Gaussian's standard deviation of 1.6 meV, which is four spacings of the lower half of the modes. The modes have Bose–Einstein statistics, and the structure is frozen at every temperature. Anharmonicity, the long free paths of sound waves, any electrons' heat and a film's interfaces are left out.", "known_error": "It usually reads low, and it failed its check on films. For about 55 bulk oxide glasses at room temperature, it gave a median 0.8 of the measured value, and 0.65 to 1.1 for eight in ten. About a quarter of those were measured as diffusivities, which we multiplied by our own heat capacities. For 19 oxide and nitride films the median was 0.8 too, but that range was 0.5 to 1.6, and it predicted the changes between one laboratory's films no better than assuming none. In–Zn and In–Ga–Zn oxides read 0.45 to 0.75, and no oxide of Hf or Zr could be checked. Other temperatures are nearly unchecked, and the cold values can be much lower still, as Si₃N₄'s was at 100 K.", "at_300_k_w_per_m_k": 1.06, "along_x_y_and_z_at_300_k_w_per_m_k": [1.17, 1.02, 0.992], "by_temperature_w_per_m_k": {"100 K": 0.434, "150 K": 0.663, "200 K": 0.836, "250 K": 0.965, "300 K": 1.06, "400 K": 1.2, "500 K": 1.28, "600 K": 1.34}}, "dielectric_response": {"method": "Perturbation theory in r²SCAN+rVV10 by our DFT code, on a shifted 2×2×2 mesh, with the ions' part from the harmonic modes at Γ. One soft mode can dominate that part in a cell.", "known_error": "These weren't themselves checked against measurements. In 356 oxide cells both constants were a median 2% above those of a method in VASP, whose static constant erred by about 25% against measured oxides. That one was 1.6 to 1.8 times too high for five of nine films with much La or Zr, and only 0.4 to 0.6 of the four highest measured constants, those of Nb₂O₅, SrTa₂O₆, LaLuO₃ and a bismuth borate.", "electronic_dielectric_constant": 2.86, "static_dielectric_constant": 5.93, "mean_born_charges_e": {"Al": 2.74, "N": -2.11, "O": -1.79, "Si": 3.18}}, "run_times": ["r²SCAN+rVV10 relaxation, perturbation theory with a field and Allen–Feldman sums in our DFT code (103 atoms): 374 s on 16 vCPUs (AMD EPYC)."]}